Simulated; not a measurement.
{"step": "Co(EtCp)2* → Co(cyclo[C(CHCH3)CHCHCHCH])(EtCp)* + H*", "covered_by": "N(CH3)2*, 4 in the cell, or 2.7 a nm²", "abbreviations": {"EtCp": "ethylcyclopentadienyl, C7H9"}, "face": "CoSi₂(111)", "about": "Part of a network of reactions for the thermal atomic layer deposition of CoSi2 on itself. The slab was cut from the crystal at rev-vdW-DF2's lattice (a = 5.349 Å), and is 10.7 Å thick, with its lowest 50% of atoms held and Si outermost. In rev-vdW-DF2 it had the lowest surface energy of 18 endings of 9 low-index faces that aren't polar, each in its smallest cell, at chemical potentials midway between those of the film's equilibria with its two neighbouring solids. In rev-vdW-DF2's tests of this slab with Cl, CO and an adatom, a finer k-mesh than the energies' moved an energy of adsorption by up to 0.02 eV (1.6%), a wider cell (where the site was the same) by 0.01 eV (1.2%), and more held layers by 0.09 eV (7.5%), where the percentages are of those energies' mean size.", "method": "Plane-wave PAW DFT in our DFT code. rev-vdW-DF2 made the structures and vibrations, from starts that learned potentials proposed, and r²SCAN+rVV10, optB88-vdW and RPBE are single points on those structures. optB88-vdW is close kin to rev-vdW-DF2, so their agreement shows little. RPBE has no dispersion, so it binds large fragments too weakly, to the slab and to each other. A star marks what is adsorbed. Energies are electronic, with no zero-point energy unless they say so. PET-MAD ran with D3 dispersion. The slab is Co48Si96, with its lowest 72 atoms held, in a cell of 1.49 nm² by 32.5 Å, with a dipole correction. Its k-mesh is 2×2 shifted for structures and 3×3 shifted for energies, which are extrapolated from a Gaussian smearing of 0.2 eV. Each energy had a search for lower electronic states. rev-vdW-DF2's also tested for a magnet, and the other methods have spin only where it found one. In a bond or a structure the slab's atoms are marked (s) and the layer's (l), and z is from the slab's highest atom under the layer alone. Atoms count as bonded within 1.22 times the sum of their covalent radii plus 0.1 Å, and hollows of different stacking aren't told apart. Wavenumbers are with the slab held still, so by the reduced mass the stretch of a bond to one of its atoms is too low, by up to about half where that atom is much the lighter. The layer is held still too, so the stretch of a heavy atom's bond to one of its light atoms can be several times too low. The layer's copies are spectators, and whatever the equation names is added to them. Every structure has that same count, which stay whole on the slab but are arranged anew, and its energy is taken against the layer alone, as its own search arranged it, which needn't be the lowest way. What is added can squeeze the spectators into the rest of a small cell, which can cost more than on a wide face at this coverage. Only a metal atom that is added, bare or in a complex, may bond to spectators, and not if one of its ligands is their like. Any other bond to one counts as another species, and so as another step. Whether such a layer would form, or last at a process's temperature, isn't tested here. Each reactant and product is at its lowest found, in a cell of its own with the whole layer. But Co(EtCp)2* was sought by landing the free molecule, so a lower form may lie behind a barrier. A path may pass through such a form, and the values still count from the given one.", "the_layer_alone_in_rev-vdW-DF2": {"copies_by_their_bonds": {"N to 1 Co and 1 Si": 4}}, "search": "The learned potential PET-MAD began 18 scans and 40 guesses with the bonds half made, tried tops in 112 further arrangements of the spectators, and refined the lowest. DFT tried 3 of its lowest paths, and a lower one may exist. Moves between sites, of the spectators too, are taken to be faster than the step.", "known_errors": ["Against 15 barriers of small molecules on Ru, Rh, Ir and NiAl, derived from measurements (three are those of functionals that match molecular beams, one of them RPBE), the mean absolute error was 0.41 eV (46% of the mean size) in rev-vdW-DF2, 0.50 (55%) in r²SCAN+rVV10, 0.35 (39%) in optB88-vdW and 0.16 (18%) in RPBE. On average rev-vdW-DF2 put the 7 from the gas 0.56 eV (77%) too low, the 5 splittings on the surface 0.29 eV (31%) too low and the 3 recombinations 0.28 eV (22%) too high. In rev-vdW-DF2, 29 differences between them of over 0.2 eV (0.87 on average) were 58% off, and 86% had the right sign. So rev-vdW-DF2 missed our pass mark (0.2 eV and 25%, with differences under 50% off and 85% right in sign). RPBE met it. Trends between faces are barely tested. No measured case had a halogen, a precursor or a large ligand, or was on Mo or a silicide.", "In all 26 whole reactions that were checked against tabulated enthalpies (of metal halides, carbonyls and RuO₄), all four methods put the way from the gaseous precursor to the film too far uphill, by a mean 1.6 to 1.9 eV a molecule (47% to 57% of the mean size). Their spread doesn't show this error, and how it's shared among the steps is unknown.", "That check is of clean faces. Among spectators only two values were checked, water's binding among O on Ru and CO's barrier to burning among O on Rh (with 0.44 of a layer, against the measured 0.5), and the mean absolute error was 0.18 eV (20% of the mean size) in rev-vdW-DF2, 0.33 (37%) in r²SCAN+rVV10, 0.18 (21%) in optB88-vdW and 0.27 (30%) in RPBE. These are too few for a pass.", "A lower arrangement may exist. A fragment that is no step's reactant has seldom had such a start.", "Of 161 random states and tops on covered faces, a search twice as long from another seed found one lower by over 0.1 eV for 29 (18%), by 1.12 eV at most, and only a higher one for 25. It found one for 1 of the 2 that had none.", "In 14 random cases with no spin in the narrower cells, VASP's r²SCAN+rVV10 gave the saddles' heights over their two ends within 0.008 eV of this program's on average (1.0% of their mean size), and 0.04 eV at worst."], "outcome": "The top is a saddle that was converged on DFT's forces, with a negative curvature along its mode. DFT relaxations from its two sides gave the structures before and after it. Those could stop at 0.05 eV/Å, so either may be a shelf and no true minimum.", "top_above_the_reactants_eV": {"covered": {"rev-vdW-DF2": 1.18, "r²SCAN+rVV10": 1.28, "optB88-vdW": 1.29, "RPBE": 1.19, "range": "0.11 eV, 9% of their mean size (0.11 eV without RPBE)"}, "clean": {"rev-vdW-DF2": 1.3, "r²SCAN+rVV10": 1.34, "optB88-vdW": 1.38, "RPBE": 1.59}}, "top_above_the_free_molecule_eV": {"covered": {"rev-vdW-DF2": -0.21, "r²SCAN+rVV10": -0.19, "optB88-vdW": -0.36, "RPBE": 1.78, "range": "2.14 eV, 337% of their mean size (0.17 eV without RPBE)", "signs": "differ, but only by RPBE's"}, "clean": {"rev-vdW-DF2": -0.55, "r²SCAN+rVV10": -0.62, "optB88-vdW": -0.57, "RPBE": 1.03}}, "rise_of_the_top_from_the_clean_face_eV": {"rev-vdW-DF2": 0.34, "r²SCAN+rVV10": 0.43, "optB88-vdW": 0.21, "RPBE": 0.75, "range": "0.54 eV, 125% of their mean size (0.22 eV without RPBE)", "signs": "agree"}, "rates": {"about": "By transition-state theory, at kT/h over the highest in free energy of the top and the two sides, with no tunnelling, diffusion or count of equivalent paths. Where two fragments meet, a constant is per site, and is to be multiplied by both coverages. The adsorbate's atoms vibrate harmonically on a rigid slab, with imaginary modes and those under 50 cm⁻¹ raised to that, which understates the entropy of what is loosely bound. They leave out the layer's own vibrations and the entropy of its arrangements. The products apart have no energy here, so no rise to them is counted.", "°C": [200, 300, 400], "forward": {"rev-vdW-DF2_zero_point_change_to_the_top_eV": -0.17, "rev-vdW-DF2_prefactor_over_the_top_at_300_°C_per_s": "5.7e+12", "log10_rate_constant_per_s": {"rev-vdW-DF2": [2.0, 3.9, 5.3], "r²SCAN+rVV10": [0.9, 3.1, 4.6], "optB88-vdW": [0.8, 3.0, 4.5], "RPBE": [1.9, 3.8, 5.2], "range": [1.2, 0.9, 0.8], "range_without_RPBE": [1.2, 0.9, 0.8]}}, "from_the_gas": {"about": "Of an ideal gas that is trapped at every collision, and then either leaves or takes this step, on 15 sites a nm². It assumes a free way to where the path begins, which may be a ready hole in the layer, so the real chance may be orders of magnitude lower.", "collisions_per_site_and_s_at_10_Pa": [5200.0, 4700.0, 4300.0], "log10_chance_per_collision_if_the_way_in_is_free": {"rev-vdW-DF2": [-3.1, -3.5, -3.8], "r²SCAN+rVV10": [-3.3, -3.7, -4.0], "optB88-vdW": [-1.5, -2.2, -2.7], "RPBE": [-24.2, -21.0, -18.7], "range": [22.7, 18.8, 16.0], "range_without_RPBE": [1.8, 1.5, 1.3]}}}, "in_rev-vdW-DF2": {"apart": {"Co(EtCp)2*": "it lies clear of the slab"}, "along_the_path": {"before": {"eV_against_the_top_on_the_structures_mesh": -1.02, "parting_C22–H23_Å": 1.11, "bonded": "it lies clear of the slab"}, "top": {"eV_against_the_top_on_the_structures_mesh": 0.0, "parting_C22–H23_Å": 1.62, "bonded": "H to 1 Si"}, "after": {"eV_against_the_top_on_the_structures_mesh": -0.91, "parting_C22–H23_Å": 2.81, "bonded": "C to 1 Si; H to 1 Co and 1 Si"}}, "at_the_top": {"bonds_to_the_slab_Å": {"H23–Si(s)": [1.86]}, "own_bonds_Å": {"C2–C6": 1.53, "Co1–C9": 2.07, "C6–C9": 1.5, "Co1–C10": 2.07, "C9–C10": 1.43, "Co1–C12": 2.03, "C10–C12": 1.43, "Co1–C14": 2.06, "C12–C14": 1.44, "Co1–C16": 2.06, "C9–C16": 1.44, "C14–C16": 1.42, "C18–C22": 1.5, "Co1–C25": 2.24, "C22–C25": 1.41, "Co1–C26": 2.06, "C25–C26": 1.45, "Co1–C28": 2.01, "C26–C28": 1.43, "Co1–C30": 2.01, "C28–C30": 1.43, "Co1–C32": 2.06, "C25–C32": 1.45, "C30–C32": 1.43}, "bader_charge_e": 0.01, "bader_charges_e": {"Co1": 0.67, "C2": 0.03, "C6": 0.07, "C9": -0.09, "C10": -0.1, "C12": -0.11, "C14": -0.1, "C16": -0.12, "C18": 0.03, "C22": -0.05, "C25": -0.04, "C26": -0.1, "C28": -0.1, "C30": -0.09, "C32": -0.12}, "work_function_eV": {"the_layer_alone": 3.52, "with_it": 2.92}, "wavenumbers_cm-1": "1079i 30 34 41 48 59 63 82 84 119 138 152 176 189 222 226 258 293 317 343 361 395 418 425 453 472 558 570 572 587 626 645 725 766 783 795 802 810 819 828 845 847 870 874 888 895 915 959 967 999 1012 1016 1033 1036 1038 1043 1047 1061 1071 1082 1185 1196 1221 1241 1250 1300 1304 1339 1348 1353 1356 1363 1372 1386 1390 1417 1426 1429 1444 1453 1462 1502 2881 2908 2940 2946 2950 2999 3009 3010 3022 3114 3124 3127 3131 3135 3139 3147 3148", "to_the_nearest_spectators_Å": ["H21–H(l) 2.20", "H21–H(l) 2.20", "H3–H(l) 2.38"], "structure_Å": "Co1 0.00 0.00 4.63; C2 -2.09 -2.97 5.56; H3 -2.01 -2.69 4.50; H4 -2.30 -4.05 5.62; H5 -2.96 -2.44 5.98; C6 -0.80 -2.63 6.32; H7 -0.91 -2.93 7.38; H8 0.03 -3.23 5.92; C9 -0.42 -1.18 6.28; C10 0.91 -0.66 6.37; H11 1.82 -1.26 6.41; C12 0.85 0.76 6.31; H13 1.70 1.44 6.32; C14 -0.54 1.15 6.25; H15 -0.92 2.16 6.18; C16 -1.31 -0.05 6.22; H17 -2.39 -0.10 6.12; C18 -3.18 1.81 2.96; H19 -3.58 0.91 2.45; H20 -3.31 1.66 4.05; H21 -3.81 2.65 2.66; C22 -1.74 2.04 2.60; H23 -1.95 2.28 1.01; H24 -1.35 3.05 2.76; C25 -0.81 1.00 2.79; C26 0.62 1.10 3.00; H27 1.17 2.04 3.04; C28 1.21 -0.20 3.03; H29 2.27 -0.42 3.09; C30 0.14 -1.15 2.99; H31 0.24 -2.23 2.99; C32 -1.09 -0.42 2.93; H33 -2.08 -0.86 2.90; Si(s) -1.36 0.97 -0.17; H(l) -5.95 2.20 2.83; H(l) -3.56 4.57 1.60; H(l) -1.43 -4.25 2.79"}}, "notes": ["In RPBE the reactant lies above the free molecule at this structure, so barriers and rates from that state mean little there."], "doubts": ["Some of these results are doubtful; see the notes after them."], "notes_on_the_results": {"doubts": ["Co(EtCp)2* on the clean face has no bond to the surface, but a Bader charge of +0.62 e in rev-vdW-DF2. The energy of such a transfer of charge depends on the cell's area, and these functionals tend to overstate it."]}, "run_times": ["a search for a fragment's layers with the learned potential PET-MAD (234 atoms): 5,157 s on 16 vCPUs (AMD EPYC).", "anneals by molecular dynamics, and relaxations with a learned potential, and not DFT (180 atoms): 103 s on one shared H100.", "relaxations with a learned potential, and not DFT (180 atoms): 1 s on one shared H100.", "rev-vdW-DF2 relaxation of a slab in our DFT code, 4 runs (180 atoms): 101 to 228 s each on 16 vCPUs (AMD EPYC, Intel Xeon).", "rev-vdW-DF2 single point on a slab in our DFT code, with a search for lower electronic states, 3 runs (180 atoms): 67 to 1,001 s each on 16 vCPUs (AMD EPYC).", "a search for a fragment's poses with the learned potential PET-MAD (177 atoms): 1,733 s on 16 vCPUs (AMD EPYC).", "a search for a step's saddles with the learned potential PET-MAD, 2 runs (177 to 213 atoms): 3,114 to 4,430 s each on 16 vCPUs (AMD EPYC, Intel Xeon).", "a search for a fragment's poses among spectators with the learned potential PET-MAD (213 atoms): 947 s on 16 vCPUs (AMD EPYC).", "rev-vdW-DF2 search for a saddle and its ends in our DFT code, with the learned potential PET-MAD choosing the steps (213 atoms): 3,969 s on 16 vCPUs (AMD EPYC).", "r²SCAN+rVV10 single point on a slab in our DFT code, with a search for lower electronic states (180 atoms): 1,462 s on 16 vCPUs (Intel Xeon).", "optB88-vdW single point on a slab in our DFT code, with a search for lower electronic states (180 atoms): 148 s on 16 vCPUs (Intel Xeon).", "RPBE single point on a slab in our DFT code, with a search for lower electronic states (180 atoms): 136 s on 16 vCPUs (Intel Xeon).", "rev-vdW-DF2 single point on a slab in our DFT code, with a search for lower electronic states (213 atoms): 376 s on 32 vCPUs (AMD EPYC).", "r²SCAN+rVV10 single point on a slab in our DFT code, with a search for lower electronic states (213 atoms): 208 s on 32 vCPUs (AMD EPYC).", "optB88-vdW single point on a slab in our DFT code, with a search for lower electronic states (213 atoms): 64 s on 32 vCPUs (AMD EPYC).", "RPBE single point on a slab in our DFT code, with a search for lower electronic states (213 atoms): 100 s on 32 vCPUs (AMD EPYC).", "rev-vdW-DF2 force constants of an adsorbate by finite differences in our DFT code, 6 runs (213 atoms): 1,499 to 3,781 s each on 16 vCPUs (AMD EPYC, Intel Xeon)."]}